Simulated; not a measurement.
{"formula": "LiBrO4·H2O", "space_group": "C2/c", "property": "band gap", "method": {"name": "HSE06, without phonons or spin–orbit coupling, but for the values that name the coupling", "program": "dft"}, "notes": ["Coordinates of k are in the reciprocal axes of the conventional cell."], "caution": "The crystal's structure or ground state is in some doubt; see the notes after the results.", "values": {"band_gap_eV": 5.67, "gap_type": "direct", "valence_top_at": "Γ", "conduction_bottom_at": "Γ", "least_direct_gap_eV": 5.67, "band_gap_with_spin_orbit_eV": 5.67}, "structure": {"cell": {"a": 14.497, "b": 5.511, "c": 10.567, "beta": 111.68}, "sites": [["Li", "4c", 0.25, 0.25, 0], ["Li", "4e", 0, 0.5739, 0.25], ["H", "8f", 0.096, 0.4417, 1.0119], ["H", "8f", 0.1413, 0.3743, 0.441], ["Br", "8f", 0.1312, 0.058, 0.2123], ["O", "8f", 0.0634, 0.179, 0.6521], ["O", "8f", 0.0645, 0.3008, 0.158], ["O", "8f", 0.1209, 0.4572, 0.9386], ["O", "8f", 0.1715, 0.0557, 0.3779], ["O", "8f", 0.2239, 0.0621, 0.1619]], "relaxed_in": "r²SCAN", "starting_structure": "a measured one from the Crystallography Open Database"}, "ground_state": {"method": "r²SCAN", "program": "dft", "energy_above_hull_meV_per_atom": 171, "band_gap_eV": 4.23, "magnetic_order": "none"}, "notes_on_the_results": {"notes": ["The valence bands are as high at a point near k = (0.33, 0, −0.5), to within 0.01 eV.", "Spin–orbit coupling doesn't change the gap in r²SCAN on this structure, and so is taken not to change HSE06's.", "The remaining notes are on the crystal's structure and ground state.", "Learned potentials relaxed some other structures of this formula and put them higher, and DFT didn't calculate them, so one may still be lower."], "on_the_method": {"known_error": "In our tests on crystals other than halides to which it gave 4 to 6 eV, HSE06 missed 14 measured band gaps by 0.4 eV on average, nearly always too narrow, and 28 edges of absorption by as much, either way."}}, "run_times": {"this_property": ["HSE06 single point with band energies (36 atoms, 16 k-points, bands at 4 k-points): 36 s on 16 vCPUs (AMD EPYC).", "r²SCAN+SOC single point with band energies (36 atoms, 30 k-points, with a search for the band edges over many further k-points): 48 s on 16 vCPUs (AMD EPYC).", "Together these used 22 vCPU-minutes.", "Of these, the runs added for a study of the band edges with spin–orbit coupling (methods run: r²SCAN+SOC) used 13 vCPU-minutes.", "A calculation may also rest on runs that weren't added for it."]}}